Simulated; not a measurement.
{"formula": "Pd2ZnBi", "space_group": "P4/mmm", "property": "orbital make-up of the electronic states", "method": {"name": "r²SCAN, with Löwdin's projections of the states", "program": "our DFT code", "known_error": "In our tests on 61 crystals, our DFT code and VASP agreed within 0.05 eV on a centre and 1 point on a share nine times in ten, but another choice of orbitals often changes a share by 10 to 60% of itself, and typically moves a centre by 0.1 eV, or by 0.3 for an early metal's d and 0.7 for a metal's p."}, "notes": ["Our DFT code projects the states on free atoms' orbitals, made orthogonal by Löwdin's method, and our own script averages over energy, so counts and shares are approximate.", "A shell's centre is the mean energy of the middle 80% of its filled states, over all its element's atoms, and its marks are the means around their 10% and 90% points. Its count includes its share of the bonds, so a formally empty shell has one too.", "In our tests against measurement (in arXiv:1505.05245 and arXiv:2007.11150), r²SCAN put the d states of Zn and Cd 1.6 to 3.2 eV too high.", "Energies are from the Fermi level, and states are counted down to −12 eV, or −17 for Zn 3d, Bi 6s and Bi 6p. A shell may have gaps between its marks, so its centre is a mean and needn't be a level. Weight in a distant band can pull a mark far out, and the centre too.", "Densities of states are of both spins, and are converged to about 5%, except beside narrow peaks and in dips. Those at the Fermi level are averaged over about 0.1 eV, so beside a steep edge they take in its tail.", "The rest of the states lies in shells that aren't named, such as most elements' outer s, or in no orbital, as between the atoms. Most metals' empty p shells aren't projected on, so their neighbours' counts and shares take in part of that weight.", "These states are calculated without spin–orbit coupling, which would split Bi 6p."], "values": {"filled_shells": {"Pd 4d": {"electrons_per_atom": 9.5, "centre_eV": -2.89, "lower_mark_eV": -4.7, "upper_mark_eV": -1.6}, "Zn 3d": {"electrons_per_atom": 10.0, "centre_eV": -7.29, "lower_mark_eV": -7.5, "upper_mark_eV": -6.7}, "Bi 6s": {"electrons_per_atom": 1.9, "centre_eV": -10.86, "lower_mark_eV": -13.3, "upper_mark_eV": -2.8}, "Bi 6p": {"electrons_per_atom": 3.2, "centre_eV": -3.79, "lower_mark_eV": -7.6, "upper_mark_eV": -0.8}}, "states_at_the_fermi_level_per_eV_per_atom": 0.35, "mean_states_per_eV_per_atom_in_ranges_from_the_fermi_level": {"−1.5 to 0 eV": 0.51, "−0.3 to 0 eV": 0.35, "0 to 0.3 eV": 0.36, "0 to 1.5 eV": 0.32}, "shares_at_the_fermi_level_percent": {"Bi 6p": 35, "Pd 4d": 31, "Bi 6s": 3, "Zn 3d": 1, "the rest": 30}, "states_at_the_fermi_level_per_eV_per_atom_of_its_element": {"Pd 4d": 0.22, "Zn 3d": 0.009, "Bi 6s": 0.046, "Bi 6p": 0.49}}, "structure": {"cell": {"a": 3.179, "c": 6.975}, "sites": [["Pd", "2g", 0, 0, 0.2023], ["Zn", "1c", 0.5, 0.5, 0], ["Bi", "1d", 0.5, 0.5, 0.5]], "relaxed_in": "r²SCAN", "starting_structure": "a calculated one from the Alexandria database"}, "ground_state": {"method": "r²SCAN", "program": "our DFT code", "energy_above_hull_meV_per_atom": 134, "magnetic_order": "none"}, "notes_on_the_results": {"notes": ["Within 1.5 eV of the Fermi level the density of states, per eV and atom and averaged over about 0.1 eV, is highest (1.02) at −1.25 eV. Within 1.5 eV of the Fermi level it is lowest (0.22) at −0.60 eV."]}, "run_times": {"this_property": ["Our DFT code, r²SCAN single point with density of states (4 atoms, 605 k-points, 4,410-point k-mesh for the density of states): 46 s on 4 vCPUs (Intel Xeon)."]}}